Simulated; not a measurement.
{"formula": "Ba3GaSb3", "space_group": "Cmce", "property": "electric field gradients and quadrupole couplings", "method": {"name": "r²SCAN+rVV10", "program": "dft", "known_error": "In our tests on 74 crystals, 83 quadrupole couplings of various elements lay typically 10% from the measured ones, and within 25% four times in five, though small ones can be far off."}, "notes": ["The gradients are for atoms at rest. Vzz is the tensor's principal value of largest size. A coupling is the size of eQVzz/h, for the isotope's tabulated quadrupole moment Q (Stone, IAEA, INDC(NDS)-0833, 2021). A site's number counts its element's sites in the structure's order.", "Spin–orbit coupling is left out, which can move the gradients at and beside Sb. In our tests it moved some heavy elements' by next to nothing, and Bi's in Bi₂Se₃ by over half.", "The remaining notes are on the crystal's structure and ground state.", "The ground state's band edges weren't searched for again with spin–orbit coupling, so its gap with that may be too wide. The ground state's two gaps alone don't show whether spin–orbit coupling has inverted the bands.", "With spin–orbit coupling a gap in r²SCAN+rVV10 is usually too narrow, unless the bands are inverted, so it needn't be nearer the real one than the gap without."], "caution": "Some of these results are doubtful; see the notes after them.", "structure": {"cell": {"a": 21.174, "b": 7.173, "c": 14.106}, "sites": [["Ba", "8f", 0, 0.192, 0.1448], ["Ba", "16g", 0.1734, 0.1996, 0.8719], ["Ga", "8d", 0.4135, 0, 0], ["Sb", "8f", 0, 0.2018, 0.3975], ["Sb", "16g", 0.1597, 0.2033, 0.6205]], "relaxed_in": "r²SCAN+rVV10", "starting_structure": "a calculated one from the Alexandria database"}, "values": {"sites": {"Ba1": {"Vzz_1e21_V_per_m2": -5.06, "asymmetry": 0.88, "isotope": "137Ba", "quadrupole_coupling_size_MHz": 28.9, "highest_NQR_line_MHz": 16.2}, "Ba2": {"Vzz_1e21_V_per_m2": 4.78, "asymmetry": 0.44, "isotope": "137Ba", "quadrupole_coupling_size_MHz": 27.3, "highest_NQR_line_MHz": 14.1}, "Ga": {"Vzz_1e21_V_per_m2": -1.74, "asymmetry": 0.9, "isotope": "69Ga", "quadrupole_coupling_size_MHz": 7.21, "highest_NQR_line_MHz": 4.06}, "Sb1": {"Vzz_1e21_V_per_m2": -24.4, "asymmetry": 0.53, "Vzz_axis": "at 89° to its shortest bond (to Ga)", "isotope": "121Sb", "quadrupole_coupling_size_MHz": 320, "highest_NQR_line_MHz": 91.5}, "Sb2": {"Vzz_1e21_V_per_m2": 27.6, "asymmetry": 0.16, "Vzz_axis": "towards a neighbouring Ga", "isotope": "121Sb", "quadrupole_coupling_size_MHz": 362, "highest_NQR_line_MHz": 108}}}, "ground_state": {"method": "r²SCAN+rVV10", "program": "dft", "energy_above_hull_meV_per_atom": 0, "magnetic_order": "none"}, "notes_on_the_results": {"notes": ["By Löwdin's projections, Sb1's p orbital along the axis of Vzz holds 1.44 electrons, and the two across it 1.15 each on average; Sb2's p orbital along the axis of Vzz holds 1.06 electrons, and the two across it 1.40 each on average. These counts move charge from anions to cations, so they compare only between sites with like neighbours, and to about 0.03 electron. In our tests such counts followed large changes of a gradient, but not always those of about 10%.", "Where the asymmetry is near 1, Vzz's sign and axis say little.", "The remaining notes are on the crystal's structure and ground state.", "In r²SCAN+rVV10, a gap as narrow as this crystal's is often half the real one, or less."]}, "run_times": {"this_property": ["r²SCAN+rVV10 single point with electric field gradients (28 atoms, 48 k-points): 30 s on 16 vCPUs (AMD EPYC).", "r²SCAN+rVV10 single point (28 atoms, 48 k-points): 48 s on 16 vCPUs (AMD EPYC).", "Together these used 21 vCPU-minutes."]}}